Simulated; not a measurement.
{"formula": "Zn2InCr3S8", "space_group": "R-3m", "property": "electric field gradients and quadrupole couplings", "method": {"name": "r²SCAN", "program": "dft", "known_error": "In our tests on 74 crystals, none a known magnet or with a U, 83 quadrupole couplings lay typically 10% from the measured ones, but small ones can be far off, and in four salts with nearly degenerate d orbitals Fe's Mössbauer splittings were mostly 1.6 to 3 times too large."}, "notes": ["The gradients are for atoms at rest. Vzz is the tensor's principal value of largest size. A coupling is the size of eQVzz/h, for the isotope's tabulated quadrupole moment Q (Stone, IAEA, INDC(NDS)-0833, 2021). A site's number counts its element's sites in the structure's order.", "Spin–orbit coupling is left out, which can move the gradients at and beside In. In our tests it moved some heavy elements' by next to nothing, and Bi's in Bi₂Se₃ by over half.", "The gradients are those of the magnetic state, whose order, uneven filling of the orbitals or slight distortion can give a site a gradient or an asymmetry that the structure's symmetry forbids. Where it makes a site's atoms differ, the largest is given. An NQR line leaves out the hyperfine field of that order, which would split it.", "The remaining notes are on the crystal's structure and ground state.", "r²SCAN can choose the wrong magnetic order, or give one to a crystal that really has none."], "caution": "The crystal's structure or ground state is in some doubt; see the notes after the results.", "structure": {"cell": {"a": 7.165, "c": 17.744}, "sites": [["Zn", "6c", 0, 0, 0.3758], ["In", "3a", 0, 0, 0], ["Cr", "9d", 0.5, 0, 0.5], ["S", "6c", 0, 0, 0.2409], ["S", "18h", 0.1593, 0.8407, 0.0922]], "relaxed_in": "r²SCAN", "starting_structure": "a calculated one, made by putting other elements into a structure from the Materials Project or the Crystallography Open Database and relaxing it with the learned potential PET-OMat"}, "values": {"sites": {"Zn": {"Vzz_1e21_V_per_m2": 0.086, "asymmetry": 0.0, "isotope": "67Zn", "quadrupole_coupling_size_MHz": 0.253, "highest_NQR_line_MHz": 0.076}, "In": {"Vzz_1e21_V_per_m2": -1.61, "asymmetry": 0.0, "Vzz_axis": "along c", "isotope": "115In", "quadrupole_coupling_size_MHz": 30.0, "highest_NQR_line_MHz": 5.0}, "Cr": {"Vzz_1e21_V_per_m2": 1.41, "asymmetry": 0.21, "isotope": "53Cr", "quadrupole_coupling_size_MHz": 5.1, "highest_NQR_line_MHz": 2.57}, "S1": {"Vzz_1e21_V_per_m2": 3.57, "asymmetry": 0.0, "isotope": "33S", "quadrupole_coupling_size_MHz": 5.98, "highest_NQR_line_MHz": 2.99}, "S2": {"Vzz_1e21_V_per_m2": 3.11, "asymmetry": 0.33, "isotope": "33S", "quadrupole_coupling_size_MHz": 5.22, "highest_NQR_line_MHz": 2.66}}}, "ground_state": {"method": "r²SCAN", "program": "dft", "energy_above_hull_meV_per_atom": 22, "magnetic_order": "antiferromagnetic"}, "notes_on_the_results": {"notes": ["By Löwdin's projections, In's p orbital along the axis of Vzz holds 0.55 electrons, and the two across it 0.53 each on average. These counts move charge from anions to cations, so they compare only between sites with like neighbours, and to about 0.03 electron. In our tests an imbalance of under 0.2 electron followed the gradient poorly.", "The remaining notes are on the crystal's structure and ground state.", "Without a U, the gap in r²SCAN of a compound with moments on an open d shell can be several times too narrow."]}, "run_times": {"this_property": ["r²SCAN single point with electric field gradients (28 atoms, 98 k-points, spin-polarised): 19 s on 16 vCPUs (AMD EPYC).", "r²SCAN single point (28 atoms, 98 k-points, spin-polarised): 29 s on 16 vCPUs (AMD EPYC).", "Together these used 13 vCPU-minutes."]}}